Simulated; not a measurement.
{"subject": "A step of wet etching: the Si–O bond of Si(OH)₃–OSi(OH)₃, attacked in water by OH⁻, with 4 further water molecules", "context": "The cluster is a free molecule that stands for one site of SiO₂, with no lattice to hold it. The etchant is met in TMAH, KOH and ammonia baths. Clusters and etchants are crossed systematically, so this needn't be a workable etch, and one step's rate isn't a film's etch rate.", "cluster_smiles": "O[Si](O)(O)[O:2][Si:1](O)(O)O", "etchant_smiles": "[OH-:3]", "numbered_atoms": "1 is the centre, 2 leaves it, and 3 or an atom like it attacks. Protons on N, O, S and halogens are free to move, so the names are of the starting forms.", "total_charge": -1, "method": {"search": "A learned potential (OrbMol-v2), with a correction for the solvent that we fitted to DFT, searched at random for the complexes, intermediates and saddles, with protons passing directly or by way of the other molecules. It kept only paths on which the named etchant breaks the named bond, though a water may bind the centre too, and which leave the cluster's other bonds whole. So an attack by another of the molecules, on another bond or on a capping group may be faster. Most of that search ran on a quicker network that we taught to copy the potential, which then refined the lowest. All structures are closed shells, so no path by way of radicals, or of the solid's own electrons and holes, was searched.", "structures_and_vibrations": "B3LYP-D4 in PySCF, in a C-PCM continuum of water with SMD's radii (but at least 2 Å for metals), then converged the lowest candidates, followed each saddle downhill to both its ends by relaxations in short steps, and gave the vibrations, by differences of its forces. Its basis is def2-SVP on H to F, and def2-TZVP on heavier atoms without the main groups' f functions, with diffuse functions on N, chalcogens and halogens. Every structure, vibration and energy here is from DFT or beyond. ", "energies": "Final energies are single points by PySCF, in the def2-TZVPD basis with density fitting, in SMD's continuum of water at 25 °C, with SMD18's radii for Br and I and at least 2 Å for each metal. Elements past Kr have def2's scalar-relativistic core potentials, and there is no other relativity, no spin–orbit coupling and no counterpoise correction. The second continuum is C-PCM, with 1.2 times the van der Waals radii (1.32 Å for H, and at least 2.4 Å for metals) and no surface tensions. The values in a vacuum are on the same structures. There most ions with two or more negative charges don't bind their last electrons, which only the basis holds in. CCSD(T) is a composite estimate of its basis limit in a vacuum, with ωB97M-V's solvation energy added: Hartree–Fock in quadruple zeta, MP2's correlation extrapolated from triple and quadruple zeta (both by PySCF), and Psi4's DLPNO-CCSD(T) less its local MP2 in triple zeta, with its normal cut-offs, but for a tight one on pairs and looser ones on triples. The bases are jun-cc-pV(n+d)Z for H, B to F and Al to Cl, cc-pwCVnZ for the d block, and aug-cc-pwCVnZ less its highest diffuse shell for the heavier p block, with core potentials from Cu on. The d block's outer cores and the heavier p block's d shells are correlated, and other cores are frozen. On 14 small reactions of ours, the local approximation was 0.014 eV (0.6% of their mean size) from canonical CCSD(T) on average, and at most 0.04 eV (3%), and bound every complex a little too weakly.", "charges_and_bond_orders": "Charges, Wiberg's bond orders (both in intrinsic atomic orbitals) and frontier levels are ωB97M-V's in SMD. Atoms are numbered by their lines in that point's own structure, and angles are in degrees.", "free_energies": "A free energy adds to each method's energy the zero-point and thermal terms of a rigid rotor and harmonic oscillator, with Grimme's free-rotor entropy for soft modes, at 1 mol/L. Each state is the lowest arrangement that was found for it, with no symmetry number or entropy of conformers, so values are for one bond. Changes of conformer and of hydrogen bonds, the moves of protons away from an intermediate's centre or within the reactants' and products' complexes, and a metal's uptake of water are all taken to be fast.", "barriers_and_rates": "The barrier is the largest rise in free energy along the path, from the separate reactants, their complex, or any intermediate that is reached before that rise's top. B3LYP-D4, with estimated thermal terms, judges which minima off the path are so reached. But where such a minimum seemed deep enough to raise the barrier, and its way in lay within about 30 kJ/mol of that top, ωB97M-V at 25 °C settles it for all methods. Every method's barrier is along the path that is lowest by ωB97M-V, which needn't be its own lowest. Rates are Eyring's, with no tunnelling or recrossing. The continuum is that of pure water at 25 °C at every temperature, which is a rough stand-in for a hot or concentrated bath, and its own entropy is counted in the energy. Bringing molecules together costs a gas's entropy here, so a barrier from the separate reactants probably grows too fast with temperature, by roughly 15 kJ/mol in 100 K, and these rates give no reliable activation energy."}, "known_errors": "These calculations missed their check against measurements, in every method. On 31 measured rates of molecules in water, ωB97M-V's barriers are 13 kJ/mol (17%) off on average, which is over a hundredfold in rate. It orders 49 of 53 clearly different pairs of molecules' rates rightly, but its differences are about as far off as the measured ones are large. Against 19 etch rates of Si, Ge and their compounds, each taken as one site's barrier, it's 27 kJ/mol (30%) off, and orders only 16 of 21 clear pairs rightly, so it doesn't predict selectivities. Its 22 activation energies are 30 kJ/mol (51%) too low on average. No molecule tested an oxidation, fluoride's attack on Si, or any bond of Si or Ge but Si–O, and nothing tested HfO₂, ZrO₂, a low-k film or any III–V compound but AlN. For Si–O bonds, ωB97M-V's barriers are 13 kJ/mol (19%) too high on average for four methylsiloxanes with H₃O⁺ and OH⁻, but 30 (30%) too low against six etch rates of silica. Water's own path also runs in such a bath, so a barrier above water's doesn't mean that this etchant slows the step. In our own tests, three new searches in place of the one, with an earlier and less thorough way of following them up, moved 102 barriers by 4 kJ/mol (6%) on average, 13 of them by over 10, and by at most 26. Converging and vibrating the structures again in a triple-zeta basis on every atom moved 21 smaller cases' barriers by 1.2 kJ/mol (1.4%) on average, and by at most 4. The forces leave out the grid's response. Adding it, on a finer grid, moved 34 structures' free energies by 0.3 kJ/mol on average (0.4% of a typical barrier), and by at most 3.", "separate_reactants": {"about": "The zero of every level is the cluster alone at 1 mol/L, and the etchant together with its waters at 1 mol/L, each in the continuum. The etchant's waters are arranged as in a further search, for forms with fewer hydrogen bonds, whose softer vibrations lower the free energy. ", "cluster": {"centre": "Si6", "centre's_charge": 1.98, "centre's_neighbours": [{"atoms": "Si6–O5", "group": "O(Si), which leaves", "length_ang": 1.624, "bond_order": 0.7, "charge": -1.03, "hydrogen_bonds_accepted": 0}, {"atoms": "Si6–O7", "group": "OH", "length_ang": 1.631, "bond_order": 0.75, "charge": -0.92, "hydrogen_bonds_accepted": 0, "angle_from_the_leaving_atom": 113}, {"atoms": "Si6–O8", "group": "OH", "length_ang": 1.633, "bond_order": 0.75, "charge": -0.92, "hydrogen_bonds_accepted": 0, "angle_from_the_leaving_atom": 106}, {"atoms": "Si6–O9", "group": "OH", "length_ang": 1.634, "bond_order": 0.76, "charge": -0.92, "hydrogen_bonds_accepted": 0, "angle_from_the_leaving_atom": 110}], "highest_filled_eV": -11.518, "lowest_empty_eV": 0.468}, "etchant_with_its_waters": {"molecules": "OH⁻ + 4 H₂O", "highest_filled_eV": -9.997}}, "mechanism": "associative: the centre takes a new group, and the bond breaks afterwards", "lowest_path_found": [{"point": "the reactants' complex", "molecules": "Si₂H₅O₇⁻ + 5 H₂O", "free_energy_at_25_C_kJ_per_mol": {"ωB97M-V": -31.4, "PBE0-D3(BJ)": -37.4, "r²SCAN-D4": -39.3, "LC-ωPBE-D3(BJ)": -25.7, "ωB97M-V in C-PCM": -42.1}, "energy_without_thermal_terms_by_ωB97M-V_kJ_per_mol": -117.1, "centre": "Si6", "centre's_charge": 1.89, "centre's_neighbours": [{"atoms": "Si6–O5", "group": "O(Si), which leaves", "length_ang": 1.658, "bond_order": 0.66, "charge": -1.03, "hydrogen_bonds_accepted": 0}, {"atoms": "Si6–O7", "group": "OH", "length_ang": 1.651, "bond_order": 0.73, "charge": -0.95, "hydrogen_bonds_accepted": 0, "angle_from_the_leaving_atom": 107}, {"atoms": "Si6–O8", "group": "O", "length_ang": 1.591, "bond_order": 0.91, "charge": -1.04, "hydrogen_bonds_accepted": 3, "angle_from_the_leaving_atom": 112}, {"atoms": "Si6–O9", "group": "OH", "length_ang": 1.651, "bond_order": 0.72, "charge": -0.93, "hydrogen_bonds_accepted": 0, "angle_from_the_leaving_atom": 108}]}, {"point": "saddle 1", "what": "Between the two ends of its descents, Si6–O10 forms, H16 moves from O14 to O3 and H21 moves from O10 to O14.", "unstable_mode_per_cm": "199i", "that_mode_mostly_changes": ["O14–H21", "Si6–O10", "O10–H21"], "free_energy_at_25_C_kJ_per_mol": {"ωB97M-V": 33.9, "PBE0-D3(BJ)": 28.9, "r²SCAN-D4": 21.4, "LC-ωPBE-D3(BJ)": 39.1, "ωB97M-V in C-PCM": 20.6}, "energy_without_thermal_terms_by_ωB97M-V_kJ_per_mol": -60.6, "centre": "Si6", "centre's_charge": 1.89, "centre's_neighbours": [{"atoms": "Si6–O5", "group": "O(Si), which leaves", "length_ang": 1.641, "bond_order": 0.69, "charge": -1.02, "hydrogen_bonds_accepted": 0}, {"atoms": "Si6–O7", "group": "OH", "length_ang": 1.657, "bond_order": 0.74, "charge": -0.91, "hydrogen_bonds_accepted": 0, "angle_from_the_leaving_atom": 118}, {"atoms": "Si6–O8", "group": "OH", "length_ang": 1.706, "bond_order": 0.62, "charge": -0.9, "hydrogen_bonds_accepted": 1, "angle_from_the_leaving_atom": 95}, {"atoms": "Si6–O9", "group": "OH", "length_ang": 1.669, "bond_order": 0.7, "charge": -0.89, "hydrogen_bonds_accepted": 1, "angle_from_the_leaving_atom": 119}, {"atoms": "Si6–O10", "group": "OH₂", "length_ang": 2.139, "bond_order": 0.29, "charge": -0.78, "hydrogen_bonds_accepted": 0, "angle_from_the_leaving_atom": 86}], "other_changing_bonds": [{"atoms": "O3–H16", "length_ang": 1.03, "bond_order": 0.64}, {"atoms": "O10–H21", "length_ang": 1.094, "bond_order": 0.55}, {"atoms": "O14–H16", "length_ang": 1.533, "bond_order": 0.2}, {"atoms": "O14–H21", "length_ang": 1.372, "bond_order": 0.3}]}, {"point": "intermediate 1", "what": "an adduct", "molecules": "Si₂H₇O₈⁻ + 4 H₂O", "free_energy_at_25_C_kJ_per_mol": {"ωB97M-V": 7.0, "PBE0-D3(BJ)": 6.7, "r²SCAN-D4": 2.4, "LC-ωPBE-D3(BJ)": 13.9, "ωB97M-V in C-PCM": -4.4}, "energy_without_thermal_terms_by_ωB97M-V_kJ_per_mol": -98.1, "centre": "Si6", "centre's_charge": 1.87, "centre's_neighbours": [{"atoms": "Si6–O5", "group": "O(Si), which leaves", "length_ang": 1.675, "bond_order": 0.64, "charge": -1.03, "hydrogen_bonds_accepted": 0}, {"atoms": "Si6–O7", "group": "OH", "length_ang": 1.692, "bond_order": 0.69, "charge": -0.93, "hydrogen_bonds_accepted": 0, "angle_from_the_leaving_atom": 116}, {"atoms": "Si6–O8", "group": "OH", "length_ang": 1.782, "bond_order": 0.55, "charge": -0.9, "hydrogen_bonds_accepted": 1, "angle_from_the_leaving_atom": 90}, {"atoms": "Si6–O9", "group": "OH", "length_ang": 1.703, "bond_order": 0.65, "charge": -0.89, "hydrogen_bonds_accepted": 1, "angle_from_the_leaving_atom": 119}, {"atoms": "Si6–O10", "group": "OH", "length_ang": 1.79, "bond_order": 0.53, "charge": -0.9, "hydrogen_bonds_accepted": 1, "angle_from_the_leaving_atom": 93}]}, {"point": "saddle 2", "what": "Between the two ends of its descents, Si6–O5 breaks.", "unstable_mode_per_cm": "168i", "that_mode_mostly_changes": ["O5–Si6"], "free_energy_at_25_C_kJ_per_mol": {"ωB97M-V": 24.5, "PBE0-D3(BJ)": 26.1, "r²SCAN-D4": 21.5, "LC-ωPBE-D3(BJ)": 33.9, "ωB97M-V in C-PCM": 17.5}, "energy_without_thermal_terms_by_ωB97M-V_kJ_per_mol": -71.4, "centre": "Si6", "centre's_charge": 1.88, "centre's_neighbours": [{"atoms": "Si6–O5", "group": "O(Si), which leaves", "length_ang": 2.2, "bond_order": 0.27, "charge": -1.05, "hydrogen_bonds_accepted": 1}, {"atoms": "Si6–O7", "group": "OH", "length_ang": 1.699, "bond_order": 0.64, "charge": -0.95, "hydrogen_bonds_accepted": 0, "angle_from_the_leaving_atom": 177}, {"atoms": "Si6–O8", "group": "OH", "length_ang": 1.673, "bond_order": 0.68, "charge": -0.9, "hydrogen_bonds_accepted": 1, "angle_from_the_leaving_atom": 84}, {"atoms": "Si6–O9", "group": "OH", "length_ang": 1.665, "bond_order": 0.72, "charge": -0.93, "hydrogen_bonds_accepted": 0, "angle_from_the_leaving_atom": 80}, {"atoms": "Si6–O10", "group": "OH", "length_ang": 1.648, "bond_order": 0.75, "charge": -0.93, "hydrogen_bonds_accepted": 0, "angle_from_the_leaving_atom": 88}]}, {"point": "the products' complex", "molecules": "SiH₃O₄⁻ + SiH₄O₄ + 4 H₂O", "free_energy_at_25_C_kJ_per_mol": {"ωB97M-V": -9.9, "PBE0-D3(BJ)": -17.6, "r²SCAN-D4": -20.7, "LC-ωPBE-D3(BJ)": -3.6, "ωB97M-V in C-PCM": -17.5}, "energy_without_thermal_terms_by_ωB97M-V_kJ_per_mol": -102.5, "centre": "Si6", "centre's_charge": 1.93, "centre's_neighbours": [{"atoms": "Si6–O5", "group": "O(Si), which leaves", "length_ang": 3.431, "bond_order": 0, "charge": -1.08, "hydrogen_bonds_accepted": 2}, {"atoms": "Si6–O7", "group": "OH", "length_ang": 1.639, "bond_order": 0.75, "charge": -0.92, "hydrogen_bonds_accepted": 0}, {"atoms": "Si6–O8", "group": "OH", "length_ang": 1.651, "bond_order": 0.71, "charge": -0.92, "hydrogen_bonds_accepted": 1}, {"atoms": "Si6–O9", "group": "OH", "length_ang": 1.627, "bond_order": 0.79, "charge": -0.97, "hydrogen_bonds_accepted": 0}, {"atoms": "Si6–O10", "group": "OH", "length_ang": 1.635, "bond_order": 0.75, "charge": -0.95, "hydrogen_bonds_accepted": 0}]}], "barrier": {"at_25_C_kJ_per_mol": {"ωB97M-V": 65.3, "PBE0-D3(BJ)": 66.3, "r²SCAN-D4": 60.8, "LC-ωPBE-D3(BJ)": 64.8, "ωB97M-V in C-PCM": 62.7}, "range_over_the_methods_kJ_per_mol": 5.5, "that_range_as_percent_of_ωB97M-V's_barrier": 8, "by_ωB97M-V_it_runs": "from the reactants' complex to saddle 1", "its_parts_by_ωB97M-V_kJ_per_mol": {"energy_in_a_vacuum": 60.9, "the_continuum": -4.4, "zero_point_energy": -1.6, "thermal_enthalpy": -6.8, "minus_T_times_entropy": 17.2}, "the_same_rise_by_the_structures'_B3LYP-D4_kJ_per_mol": 76.0}, "rates": [{"celsius": 25, "barrier_by_ωB97M-V_kJ_per_mol": 65.3, "log10_of_the_rate_per_second_with_1_mol_per_L_of_etchant": {"ωB97M-V": 1.3, "PBE0-D3(BJ)": 1.2, "r²SCAN-D4": 2.1, "LC-ωPBE-D3(BJ)": 1.4, "ωB97M-V in C-PCM": 1.8}, "log10_of_the_dilute_rate_constant_from_the_separate_reactants_by_ωB97M-V_L_per_mol_s": 6.8}, {"celsius": 80, "barrier_by_ωB97M-V_kJ_per_mol": 67.9, "log10_of_the_rate_per_second_with_1_mol_per_L_of_etchant": {"ωB97M-V": 2.8, "PBE0-D3(BJ)": 2.7, "r²SCAN-D4": 3.5, "LC-ωPBE-D3(BJ)": 2.9, "ωB97M-V in C-PCM": 3.2}}], "net_reaction": {"about": "That bond's reaction with the neutral reagent, between separate molecules in the continuum with no explicit water, each at 1 mol/L but for water, which is pure. Against eight measured equilibria, ωB97M-V's net reactions are 28 kJ/mol (109%) too favourable for the four in which HF replaces a borate's OH, and 6 (47%) off on average for the rest.", "smiles": "O + O[Si](O)(O)O[Si](O)(O)O >> O[Si](O)(O)O + O[Si](O)(O)O", "free_energy_at_25_C_kJ_per_mol": {"ωB97M-V": 0.0, "PBE0-D3(BJ)": 0.2, "r²SCAN-D4": -0.7, "LC-ωPBE-D3(BJ)": 1.8, "CCSD(T)": 1.7, "ωB97M-V in C-PCM": 1.0}, "energy_without_thermal_terms_by_ωB97M-V_kJ_per_mol": 18.4}, "other_saddles_or_held_points": {"about": "These are the structures' own B3LYP-D4 energies, with no thermal terms, above the reactants' complex. None is on the paths above.", "list": [{"between": ["the reactants' complex", "an adduct"], "is_a_saddle": true, "energy_kJ_per_mol": 64.6, "changing_bonds_ang": ["Si–O 2.25"]}]}, "starts_in_the_search": 9989, "series": ["Si–OSi(OH)₃, with OH or F on the centre, in which what changes is the number of F groups on the centre", "Si(OH)–OSi(OH)₃, with OH or OSi(OH)₃ on the centre, in which what changes is the number of OSi(OH)₃ groups on the centre", "Si(OH)₃ bound to another Si through O, in which what changes is the group that leaves", "Si(OH)₃ bound to a glass's dopant through O, in which what changes is the group that leaves", "Si–OSi(OH)₃, with OH or CH₃ on the centre, in which what changes is the number of CH₃ groups on the centre", "M(OH)₃–OM(OH)₃, in which what changes is the element M", "M(OH)₃–OSi(OH)₃, in which what changes is the element M", "Si(OH)₃–OSi(OH)₃ with each etchant"], "structures_ang": {"the separate cluster": ["O -1.557 0.473 2.389", "Si -0.546 -0.387 1.442", "O -1.241 -1.705 0.764", "O 0.661 -0.760 2.476", "O -0.027 0.503 0.187", "Si 0.542 0.548 -1.333", "O -0.601 0.223 -2.450", "O 1.672 -0.627 -1.416", "O 1.112 2.045 -1.658", "H -2.380 0.815 2.008", "H -1.608 -2.391 1.341", "H 1.400 -1.299 2.157", "H -1.300 0.872 -2.620", "H 2.145 -0.771 -2.250", "H 1.728 2.463 -1.038"], "the reactants' complex": ["O -1.526 -1.164 2.295", "Si -0.805 -1.997 1.086", "O -1.235 -3.572 1.176", "O 0.825 -1.998 1.255", "O -1.247 -1.380 -0.353", "Si -0.911 -0.182 -1.448", "O 0.098 -0.844 -2.575", "O -0.341 1.120 -0.733", "O -2.313 0.179 -2.242", "O 2.353 -1.549 -1.126", "O -0.960 3.563 -1.592", "O 1.784 0.328 2.200", "O 2.273 1.135 -0.390", "O -0.789 1.396 1.831", "H -1.389 -0.183 2.247", "H -2.117 -3.830 0.870", "H 1.897 -1.877 -0.323", "H 0.945 -1.182 -2.193", "H 1.285 1.209 -0.575", "H -2.752 -0.534 -2.729", "H 2.528 -0.604 -0.912", "H -1.877 3.518 -1.900", "H -0.749 2.634 -1.289", "H 1.224 -1.176 1.663", "H 0.938 0.815 2.302", "H 2.687 1.933 -0.749", "H 2.130 0.676 1.345", "H -1.292 2.199 2.030", "H -0.665 1.367 0.828"], "saddle 1": ["O -0.265 2.443 1.685", "Si 0.192 1.664 0.325", "O 1.554 0.798 0.613", "O 0.431 2.826 -0.798", "O -0.982 0.648 -0.180", "Si -1.585 -0.877 -0.159", "O -2.840 -1.243 -1.178", "O -2.547 -0.650 1.232", "O -0.654 -2.106 0.478", "O -0.367 -1.221 -1.883", "O -1.182 0.477 3.333", "O 1.830 1.756 -2.861", "O 1.017 -1.141 2.573", "O 1.965 -0.508 -1.534", "H -0.626 1.839 2.387", "H 1.832 0.212 -0.187", "H -0.646 -0.682 -2.639", "H -2.605 -1.569 -2.057", "H -3.076 -1.417 1.493", "H -0.048 -2.541 -0.139", "H 0.685 -0.955 -1.741", "H -0.381 -0.093 3.282", "H -1.775 0.072 2.654", "H 1.993 0.857 -2.433", "H 0.941 2.534 -1.601", "H 1.368 -0.437 1.984", "H 0.436 -1.643 1.963", "H 2.629 -1.201 -1.650", "H 2.706 2.156 -2.963"], "intermediate 1": ["O -0.193 2.379 1.765", "Si 0.289 1.663 0.380", "O 1.667 0.806 0.704", "O 0.588 2.888 -0.661", "O -0.832 0.664 -0.217", "Si -1.416 -0.899 -0.360", "O -2.771 -1.093 -1.355", "O -2.433 -0.653 1.082", "O -0.623 -2.165 0.457", "O -0.385 -1.266 -1.776", "O -1.234 0.379 3.248", "O 1.943 1.943 -2.834", "O 0.993 -1.256 2.555", "O 2.121 -0.516 -1.626", "H -0.604 1.747 2.416", "H 1.993 0.262 -0.056", "H -0.707 -0.845 -2.584", "H -3.597 -0.903 -0.888", "H -2.862 -1.468 1.381", "H -0.004 -2.642 -0.115", "H 1.187 -0.888 -1.715", "H -0.433 -0.188 3.258", "H -1.748 0.002 2.479", "H 2.081 1.013 -2.530", "H 1.054 2.631 -1.498", "H 1.393 -0.531 2.031", "H 0.406 -1.689 1.894", "H 2.734 -1.244 -1.806", "H 1.395 1.869 -3.630"], "saddle 2": ["O -0.606 0.996 2.193", "Si 0.646 1.435 1.192", "O 0.132 2.631 0.184", "O 1.807 2.087 2.173", "O 1.232 0.163 0.433", "Si 0.913 -2.008 0.591", "O 0.740 -3.691 0.750", "O 0.328 -1.869 -0.970", "O 2.567 -1.948 0.782", "O -0.124 -1.693 1.832", "O 1.568 0.363 -2.136", "O -0.883 1.680 -2.172", "O -2.992 0.853 0.964", "O -2.129 -0.629 -1.177", "H -1.513 1.013 1.785", "H -0.298 2.340 -0.662", "H 1.552 2.836 2.732", "H 1.219 -4.202 0.085", "H 0.729 -1.157 -1.512", "H 2.859 -1.023 0.748", "H -0.323 -0.757 2.044", "H 1.598 0.414 -1.131", "H 2.484 0.324 -2.445", "H -1.421 0.902 -1.903", "H -0.014 1.289 -2.404", "H -3.274 1.701 0.590", "H -2.733 0.303 0.185", "H -2.754 -1.176 -1.677", "H -1.311 -1.174 -1.075"], "the products' complex": ["O -0.265 0.736 1.897", "Si 0.892 1.689 1.167", "O 0.096 2.755 0.188", "O 1.600 2.601 2.359", "O 2.010 0.828 0.436", "Si 0.763 -2.367 0.539", "O 0.834 -4.001 0.648", "O 0.187 -1.924 -0.943", "O 2.227 -1.699 0.779", "O -0.312 -1.959 1.702", "O 1.544 0.132 -2.022", "O -0.796 1.606 -2.137", "O -2.810 0.900 1.057", "O -2.214 -0.607 -1.149", "H -1.209 0.894 1.625", "H -0.277 2.383 -0.651", "H 1.005 3.083 2.952", "H 1.313 -4.486 -0.041", "H 0.721 -1.248 -1.443", "H 2.216 -0.676 0.694", "H -0.332 -0.982 1.874", "H 1.816 0.474 -1.105", "H 2.356 0.031 -2.540", "H -1.408 0.886 -1.867", "H 0.050 1.132 -2.301", "H -3.052 1.779 0.727", "H -2.681 0.349 0.247", "H -2.864 -1.134 -1.638", "H -1.412 -1.178 -1.054"]}, "run_times": ["search by a learned potential (OrbMol-v2) plus a model of solvation (29 atoms): 752 s on 32 vCPUs (AMD EPYC).", "convergence of saddles, with the descents to their ends, by B3LYP-D4 in C-PCM water, in PySCF, 4 runs (29 atoms): 622 to 1,074 s each on 16 vCPUs (AMD EPYC).", "relaxation of the lowest candidates by B3LYP-D4 in C-PCM water, in PySCF, 3 runs (29 atoms): 397 to 563 s each on 16 vCPUs (AMD EPYC).", "vibrations by B3LYP-D4 in C-PCM water, in PySCF, 5 runs (29 atoms): 590 to 944 s each on 32 vCPUs (AMD EPYC).", "def2-TZVPD single points in PySCF, in four functionals in SMD water, and in ωB97M-V also in C-PCM and a vacuum, 7 runs (29 atoms): 614 to 801 s each on 8 vCPUs (AMD EPYC, Intel Xeon).", "search by a learned potential (OrbMol-v2) plus a model of solvation, 2 runs (14 to 15 atoms): 152 to 384 s each on 16 vCPUs (AMD EPYC).", "relaxation of the lowest candidates by B3LYP-D4 in C-PCM water, in PySCF (15 atoms): 308 s on 8 vCPUs (Intel Xeon).", "vibrations by B3LYP-D4 in C-PCM water, in PySCF (15 atoms): 172 s on 16 vCPUs (AMD EPYC).", "search by a learned potential (OrbMol-v2) plus a model of solvation, with no result as it stopped with an error: 64 s on 16 vCPUs (AMD EPYC).", "relaxation of the lowest candidates by B3LYP-D4 in C-PCM water, in PySCF, 3 runs (3 to 14 atoms): 17 to 130 s each on 4 vCPUs (AMD EPYC).", "vibrations by B3LYP-D4 in C-PCM water, in PySCF, 3 runs (3 to 14 atoms): 7 to 258 s each on 4 vCPUs (AMD EPYC, Intel Xeon).", "search by a learned potential (OrbMol-v2) plus a model of solvation, 2 runs (3 to 9 atoms): 10 to 208 s each on 4 vCPUs (AMD EPYC).", "def2-TZVPD single points in PySCF, in four functionals in SMD water, and in ωB97M-V also in C-PCM and a vacuum, 4 runs (3 to 15 atoms): 18 to 320 s each on 4 vCPUs (AMD EPYC, Intel Xeon)."]}